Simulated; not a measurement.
{"formula": "AgMg2InSe4", "space_group": "Cm", "property": "surface energy and band edges", "of": {"face": "(2 0 -1)", "terminations": ["half a plane of Mg, with Se at 1.52 Å beneath it as cut", "half a plane of Mg, with Ag at 0.77 Å beneath it as cut"]}, "method": {"name": "r²SCAN+rVV10 on a slab", "program": "dft"}, "notes": ["The cut leaves half of one plane on each side, and a face that ends in a whole plane can have very different values.", "The cut breaks 6.0 Mg–Se (2.52 to 2.61 Å) and 3.0 Ag–Se (2.73 Å) bonds per nm², for the two new faces together.", "The slab's two sides differ, so its energy and stress are their means, and any pair of numbers is in the order of the terminations.", "The slab is bare and stoichiometric. A learned potential (PET-OMat) chose its cut.", "The remaining notes are on the crystal's structure and ground state.", "r²SCAN+rVV10 puts Cu's and Ag's filled d levels too high, so such a compound's gap is typically 0.6 to 1.1 eV too narrow, and can close."], "caution": "Some of these results are doubtful; see the notes after them.", "structure": {"cell": {"a": 15.444, "b": 4.238, "c": 7.34, "beta": 117.11}, "sites": [["Ag", "2a", 0, 0, 0], ["Mg", "2a", 0.2277, 0, 0.5757], ["Mg", "2a", 0.7388, 0, 0.0929], ["In", "2a", 0.4761, 0, 0.52], ["Se", "2a", 0.1876, 0, 0.2022], ["Se", "2a", 0.413, 0, 0.7843], ["Se", "2a", 0.6687, 0, 0.6945], ["Se", "2a", 0.9296, 0, 0.2799]], "relaxed_in": "r²SCAN+rVV10", "starting_structure": "a calculated one, made by putting other elements into a structure from the Materials Project or the Crystallography Open Database and relaxing it with the learned potential PET-OMat", "slab": {"atoms": 48, "thickness_A": 19.2, "surface_cell": {"a": 8.14, "b": 8.48, "gamma": 105.1}}}, "values": {"mean_surface_energy_J_per_m2": null, "ionisation_energy_eV": null, "electron_affinity_eV": null}, "ground_state": {"method": "r²SCAN+rVV10", "program": "dft", "energy_above_hull_meV_per_atom": 36, "magnetic_order": "none"}, "notes_on_the_results": {"notes": ["As cut, the slab has an electric field inside, from a polar cut or from charge that passes between its sides, and it wasn't relaxed. Another termination of this face needn't have one. Such a field tilts a slab's levels, and makes its energy depend on its thickness. So its figures are unreliable, and none is given as a value."], "on_the_method": {"known_error": "None applies, since it gives no value."}}, "run_times": {"this_property": ["The learned potential PET-OMat, first guess at the structure, which DFT may not use (8 atoms): 10 s on 4 vCPUs (AMD EPYC).", "The learned potential PET-OMat, screening and relaxations of candidate slabs, 6 runs (at most 128 atoms): from 32 s (1 face) to 4.6 min (14 faces) on 16 vCPUs, summing to 9.0 min.", "r²SCAN+rVV10 single point, 20 runs: from 12 s (24 atoms, 6 k-points, cell with vacuum) to 4.3 min (80 atoms, 35 k-points, cell with vacuum) on 16 vCPUs, summing to 23 min.", "r²SCAN+rVV10 single point, 4 runs: from 14 s (16 atoms, 8 k-points, cell with vacuum) to 88 s (40 atoms, 12 k-points, cell with vacuum) on 4 vCPUs (AMD EPYC), summing to 2.3 min.", "r²SCAN+rVV10 single point, 4 runs: from 25 s (8 atoms, 168 k-points) to 52 s (16 atoms, 96 k-points) on 4 vCPUs, summing to 2.5 min.", "r²SCAN+rVV10 single point, 2 runs (16 atoms): 13 s (28 k-points, cell with vacuum) and 66 s (560 k-points) on 16 vCPUs.", "r²SCAN+rVV10 relaxation in a fixed cell, 2 runs (16 atoms, 18 k-points, cell with vacuum, 7 steps): 69 s to 2.5 min each on 4 vCPUs (Intel Xeon).", "r²SCAN+rVV10 relaxation in a fixed cell, 5 runs (cell with vacuum): from 37 s (24 atoms, 18 k-points, 6 steps) to 75 s (64 atoms, 6 k-points, 6 steps) on 16 vCPUs (AMD EPYC), summing to 4.5 min.", "r²SCAN+rVV10 relaxation in a fixed cell (40 atoms, 6 k-points, cell with vacuum, 7 steps): 22 s on one H100 GPU.", "r²SCAN+rVV10 single point with band energies, 4 runs (cell with vacuum): from 53 s (24 atoms, 28 k-points, bands at 32 k-points) to 3.8 min (64 atoms, 12 k-points, bands at 17 k-points) on 16 vCPUs (AMD EPYC), summing to 7.0 min.", "r²SCAN+rVV10 single point with band energies, 2 runs (8 atoms, bands at 1 k-point): 13 s (80 k-points) and 16 s (108 k-points) on 4 vCPUs (AMD EPYC).", "HSE06 single point with band energies (8 atoms, 80 k-points, bands at 1 k-point): 19 s on 16 vCPUs (AMD EPYC).", "HSE06 single point, 4 runs (cell with vacuum): from 35 s (16 atoms, 8 k-points) to 4.4 min (40 atoms, 6 k-points) on 16 vCPUs (AMD EPYC), summing to 7.3 min.", "Together these used 15 vCPU-hours and 22 s of an H100.", "These runs were for 7 cuts of its faces together."]}}